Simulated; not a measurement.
{"formula": "Sc6NbTe2", "space_group": "P-62m", "property": "optical response and colour of a metal", "method": {"name": "r²SCAN", "program": "dft", "known_error": "In our tests on 21 metals, its reflectance near 633 nm missed the measured one by 4 percentage points in the median, but by 19 to 28 in copper, TiN and AuAl₂, and in an earlier test by 38 in VN."}, "notes": ["The spectrum is that of independent particles, without local fields or spin–orbit coupling. The free electrons' damping isn't calculated, but taken as 0.1 eV. The transitions between bands are smeared by 0.1 eV, and their lifetimes, which would smooth peaks and dips, are left out.", "A reflectance is a flat surface's at normal incidence, and the colour is that of its mirror reflection in daylight. They and ε are means over polarisations. The film is free-standing and has that mean ε, and the sunlight is AM1.5G. The sphere is far smaller than the wavelength, and a value for a range is a mean over photon energy. The dip is the lowest clear local minimum from 390 to 750 nm, and its place is only rough.", "The lowest plasmon is taken as the first energy at which ε₁ rises through zero with an ε₂ under 2, or under 5 if that zero is sharp. The strongest peak of energy loss can lie far higher. Over 8 eV ε₁ often grazes zero, so the plasmon can be many eV wide, and another zero could have counted. Its energy hasn't been tested against measurement."], "values": {"unscreened_plasma_energy_of_free_electrons_eV": 1.92, "least_unscreened_plasma_energy_over_polarisations_eV": 1.73, "polarisation_of_plasmon_and_onset": "along c", "lowest_plasmon_eV": 15.3, "interband_onset_eV": null, "reflectance_percent": {"450 nm": 41, "550 nm": 52, "633 nm": 58, "650 nm": 59}, "permittivity_at_633_nm": {"ε1": -3.5, "ε2": 20}, "dip_in_reflectance": {"wavelength_nm": 460, "reflectance_percent": 40}, "interband_ε2": {"0.5 eV": 39, "0.75 eV": 42, "1 eV": 25, "1.25 eV": 23, "1.5 eV": 27, "2 eV": 19, "3 eV": 12, "5 eV": 8.4}, "plasmonic_quality_−ε1/ε2_at_633_nm": 0.17, "colour_CIELAB": {"L*": 78, "a*": -1, "b*": 10, "C*": 10}, "sunlight_absorbed_by_an_opaque_piece_percent": 47, "daylight_through_a_10_nm_film_percent": 28, "width_of_hyperbolic_range_eV": 0.0, "absorption_of_a_small_sphere_in_water_um2_per_um3": {"400 to 700 nm": 18, "700 to 1350 nm": 4.5}, "mean_interband_ε2_from_800_to_2500_nm": 31}, "structure": {"cell": {"a": 7.688, "c": 4.106}, "sites": [["Sc", "3f", 0.395, 0, 0], ["Sc", "3g", 0.7622, 0, 0.5], ["Nb", "1a", 0, 0, 0], ["Te", "2d", "1/3", "2/3", 0.5]], "relaxed_in": "r²SCAN", "starting_structure": "a guess, made by putting other elements into another crystal's structure, and relaxing or resizing it with learned potentials"}, "ground_state": {"method": "r²SCAN", "program": "dft", "energy_above_hull_meV_per_atom": 16, "magnetic_order": "none"}, "notes_on_the_results": {"notes": ["The free electrons' plasma energy is 1.92 eV (1.7 across c and 2.3 along c). The plasmon is given for light polarised along c, where the crystal conducts best. That polarisation's ε₁ first rises through zero at 0.37 eV, but with an ε₂ of 29 that is too damped to count as a plasmon. The lowest zero that is sharp, or has little loss, is the plasmon at 15.30 eV.", "Up to 8 eV, the mean ε₂ of the transitions between bands has local peaks of 49 at 0.6 eV, 28 at 1.6 eV and 11 at 4.3 eV. For light polarised along c, the ε₂ of the transitions between bands is already over 1 at 0.3 eV, the lowest energy that is looked at, so no onset is given. A clear window, in which it stays under 1 just above the plasmon, is looked for only where the plasmon lies under 5 eV.", "At 633 nm, by axis, ε is −5.3 + 20i across c and 0.24 + 21i along c. Depending on the polarisation, it reflects 59% across c and 54% along c, a contrast of 5 points.", "The absorption of a small sphere of it in water has no strong, clear peak between 0.5 and 5 eV, but rises to 57 μm² per μm³ by 5 eV. The sphere's plasmon needs ε₁ near −3.5 and a small ε₂.", "From 3.39 eV to 3.72 eV, ε₁ is negative for one polarisation and positive for another, and that is the widest of several such stretches. But to count as hyperbolic it has to be larger in size than ε₂ in both, and no such range is 0.05 eV wide. Within that stretch it comes nearest at 3.58 eV, where ε is 1.2 + 7.9i across c and −1.4 + 8.8i along c."]}, "run_times": {"this_property": ["r²SCAN single point with independent-particle optics (9 atoms, 396 k-points, 151 bands, k·p interpolation between the k-points): 99 s on 4 vCPUs (AMD EPYC)."]}}